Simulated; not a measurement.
{"formula": "Tl3Sn2TaS6", "space_group": "C2/m", "property": "Bader charges", "method": {"name": "r²SCAN+rVV10, with Bader's analysis of the density", "program": "our DFT code", "known_error": "In our tests on over 100 crystals, our DFT code's and VASP's mean charges of an element differed by 0.01 e in the median, and by about 0.3 e at most, in perchlorates, where our DFT code's match a calculation with all the electrons."}, "notes": ["A Bader charge is not an oxidation state: in a salt it's usually smaller, and in an alloy it also counts how the atoms share the space.", "Our own script averages the atoms' charges, and gives any maximum of the density on a bond between two like atoms of a non-metal or metalloid to those atoms.", "The values leave out spin–orbit coupling.", "The remaining notes are on the crystal's structure and ground state.", "Without spin–orbit coupling, a narrow gap in r²SCAN+rVV10 of a compound of Sb, Te, Hg or Tl can be too wide as well as too narrow.", "With spin–orbit coupling a gap in r²SCAN+rVV10 is usually too narrow, so it needn't be nearer the real one than the gap without."], "values": {"mean_charges_e": {"Tl": 0.61, "Sn": 1.17, "Ta": 2.11, "S": -1.04}, "mean_basin_volumes_Å3": {"Tl": 28.7, "Sn": 20.7, "Ta": 12.7, "S": 25.7}}, "structure": {"cell": {"a": 6.945, "b": 11.868, "c": 7.482, "beta": 107.31}, "sites": [["Tl", "2a", 0, 0, 0], ["Tl", "4g", 0, 0.328, 0], ["Sn", "4h", 0, 0.1667, 0.5], ["Ta", "2d", 0, 0.5, 0.5], ["S", "4i", 0.2734, 0, 0.7044], ["S", "8j", 0.2123, 0.3513, 0.6927]], "relaxed_in": "r²SCAN+rVV10", "starting_structure": "a calculated one from the Alexandria database"}, "ground_state": {"method": "r²SCAN+rVV10", "program": "our DFT code", "energy_above_hull_meV_per_atom": 9, "magnetic_order": "none"}, "run_times": {"this_property": ["Our DFT code, r²SCAN+rVV10 single point with Bader charges (12 atoms, 160 k-points): 18 s on 16 vCPUs (Intel Xeon)."]}}